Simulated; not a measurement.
{"material": "amorphous Si₉₅Ba₅ oxide", "family": "silicate glasses and oxynitrides", "design": {"base": "Si", "second": "Ba", "second_percent": 5, "third": null, "third_percent": 0, "fourth": null, "fourth_percent": 0, "nitrogen": 0}, "nominal_atomic_percent": {"Ba": 1.69, "O": 66.1, "Si": 32.2}, "method": "One cell of this glass, which learned potentials quenched from the melt and DFT then relaxed. One cell's values scatter about the glass's. Springs kept the hot anions from pairing. So fast a quench leaves more disorder than a real glass has, and the composition may really crystallise or unmix. VASP then calculated the cells in r²SCAN+rVV10 at one k-point, without spin. A cell counts as relaxed if no force is over 0.15 eV/Å. A learned potential proposes how the ions follow a strain or a field, and directions in which it slides are pinned. That can leave one cell's modulus a fifth too high. The moduli are Voigt's averages, an upper bound. Neighbours are counted within 1.32 times the cation's usual distance to its three nearest anions, and their means are over the cations. The mean bond length averages each kind of bond's median. The formation energy is from the elements' crystals and molecules, whose runs had their own cutoff and k-meshes, with no correction. The electrons' responses are plain r²SCAN's. The spectrum is of independent electrons on a finer mesh, with the empty bands raised by HSE06's shift. Tauc's line is fitted where α is 30,000 to 200,000 per cm, and no gap is given where it ends well below the cells' lowest transitions. The index is at 633 nm, from ε∞ in a finite field, with that spectrum's dispersion.", "check_against_measurements": {"summary": "Against measurements on dense films and bulk glasses of oxides and oxynitrides, this method's mean error, and its root-mean-square error in a change, were: density 1% low and 5% (45 cases); Young's modulus 18% low and 21% (29 cases); index 1% high and 3% (34 cases); dielectric constant κ 3% low and 37% (76 cases); Tauc gap 13% low and 23% (31 cases, and 1 with no value). Over amorphous materials of all sorts, they were 1% high and 2% for 50 bond lengths, and 1% high and 13% for 53 coordination numbers. No formation energy or thermal conductivity was compared.", "properties": {"density": {"bar": "met", "least_change_taken_as_resolved": "12%"}, "Young's modulus": {"bar": "missed, with an error in a change of 21% (23% among films), against a bar of 11% and 64% for predicting no change", "least_change_taken_as_resolved": "26%"}, "refractive index": {"bar": "missed, with an error in a change of 4.1% among films, against a bar of 3.5% and 19% for predicting no change", "least_change_taken_as_resolved": "7%"}, "dielectric constant κ": {"bar": "missed, with an error in a change of 37% (45% among films), against a bar of 15% and 90% for predicting no change", "least_change_taken_as_resolved": "45%"}, "Tauc gap": {"bar": "missed, with an error in a change of 23%, against a bar of 9% and 39% for predicting no change", "least_change_taken_as_resolved": "26%"}, "mean bond length": {"bar": "missed, with an error in a change of 2.7% among films, against a bar of 2% and 22% for predicting no change", "least_change_taken_as_resolved": "4%"}, "mean coordination number": {"bar": "missed, with an error in a change of 13% (15% among films), against a bar of 10% and 69% for predicting no change", "least_change_taken_as_resolved": "17%"}}}, "atoms_in_the_cell": {"Ba": 1, "O": 67, "Si": 33}, "density_g_per_cm3": 2.354, "youngs_modulus_gpa": 62.869, "mean_coordination": 4.147, "mean_bond_length_angstrom": 1.701, "formation_energy_ev_per_atom": -2.955, "bulk_modulus_gpa": 38.233, "shear_modulus_gpa": 25.641, "failures": [], "structure_from_the_learned_potential": {"cubic_cell_side_angstrom": 11.47, "positions_angstrom": {"Ba": [[10.629, 5.364, 7.881]], "O": [[6.487, 1.464, 7.587], [2.166, 0.144, 10.926], [11.185, 5.2, 1.045], [0.499, 9.582, 7.016], [10.373, 1.078, 9.867], [9.506, 0.984, 0.932], [0.969, 0.384, 8.336], [7.599, 2.034, 2.594], [2.91, 8.815, 7.912], [2.809, 5.37, 7.878], [2.111, 11.345, 5.96], [4.441, 0.557, 4.824], [0.949, 1.683, 1.132], [5.687, 3.46, 0.309], [8.316, 3.297, 0.454], [10.937, 0.371, 6.237], [0.18, 0.98, 3.449], [5.256, 5.701, 8.679], [1.307, 7.277, 0.706], [10.977, 7.27, 2.693], [8.661, 10.717, 10.759], [3.281, 2.382, 0.323], [7.268, 5.657, 0.011], [0.706, 8.07, 9.169], [5.055, 2.499, 3.268], [7.042, 9.541, 9.215], [10.031, 2.93, 2.553], [2.01, 9.082, 10.919], [3.087, 6.854, 10.039], [1.458, 10.621, 1.763], [10.471, 2.704, 5.135], [4.376, 9.881, 6.127], [7.63, 6.971, 9.199], [4.858, 3.357, 7.803], [7.353, 6.317, 5.245], [11.182, 2.547, 7.74], [8.827, 1.929, 6.917], [0.936, 3.484, 3.704], [3.79, 7.189, 6.091], [5.553, 8.141, 7.709], [1.636, 5.815, 2.845], [6.934, 3.863, 9.606], [1.248, 7.098, 6.78], [1.216, 2.408, 10.017], [11.206, 10.561, 11.343], [4.835, 1.797, 9.796], [7.039, 8.825, 4.69], [8.074, 8.228, 7.052], [7.697, 8.295, 11.434], [2.279, 5.112, 5.336], [11.268, 5.665, 4.759], [9.044, 5.609, 3.401], [6.972, 2.431, 5.096], [6.969, 7.072, 2.771], [4.002, 0.754, 7.459], [6.698, 4.456, 3.387], [5.104, 0.168, 2.202], [7.357, 9.926, 2.356], [9.682, 6.646, 10.885], [0.68, 5.966, 10.2], [6.104, 10.38, 0.106], [2.756, 1.118, 2.965], [7.205, 4.069, 7.135], [3.733, 4.269, 10.163], [5.187, 9.018, 2.477], [10.223, 4.262, 9.997], [9.527, 7.703, 4.935]], "Si": [[0.789, 11.156, 6.886], [2.586, 6.179, 6.5], [4.191, 8.52, 6.96], [9.969, 0.104, 11.115], [7.037, 8.213, 8.312], [7.094, 4.066, 11.214], [1.914, 1.69, 11.302], [3.687, 5.591, 9.242], [0.181, 1.629, 9.044], [6.079, 4.348, 8.307], [6.659, 8.63, 3.114], [10.355, 1.85, 6.486], [8.873, 2.303, 1.607], [7.349, 2.483, 6.656], [1.576, 7.453, 10.529], [10.207, 6.605, 3.934], [1.338, 0.658, 2.355], [6.598, 2.848, 3.576], [4.432, 2.989, 10.862], [1.335, 8.429, 7.767], [5.006, 1.778, 8.182], [10.806, 5.393, 10.932], [1.351, 10.356, 0.118], [7.468, 5.817, 3.682], [5.874, 10.331, 1.708], [1.189, 5.002, 4.153], [7.389, 9.757, 10.785], [8.096, 6.867, 10.786], [7.993, 7.803, 5.511], [11.121, 2.506, 3.655], [4.314, 1.065, 3.294], [0.558, 6.398, 1.769], [3.73, 11.368, 6.101]]}}, "structure_relaxed_by_dft": {"cubic_cell_side_angstrom": 11.464, "positions_angstrom": {"Ba": [[10.876, 5.361, 7.929]], "O": [[6.477, 1.483, 7.58], [2.126, 0.136, 10.908], [11.179, 5.194, 1.095], [0.499, 9.586, 7.049], [10.342, 1.115, 9.848], [9.459, 1.013, 0.915], [0.955, 0.404, 8.344], [7.564, 2.065, 2.579], [2.931, 8.76, 7.887], [2.746, 5.392, 7.879], [2.094, 11.343, 5.968], [4.417, 0.566, 4.819], [0.924, 1.67, 1.127], [5.665, 3.455, 0.317], [8.3, 3.344, 0.459], [10.91, 0.379, 6.254], [0.161, 0.952, 3.443], [5.211, 5.709, 8.646], [1.342, 7.262, 0.717], [11.015, 7.264, 2.729], [8.607, 10.757, 10.721], [3.267, 2.365, 0.33], [7.219, 5.677, 0.02], [0.71, 7.907, 9.071], [5.023, 2.526, 3.282], [6.998, 9.528, 9.22], [10.017, 2.928, 2.554], [1.87, 9.069, 10.836], [3.076, 6.845, 10.051], [1.413, 10.592, 1.735], [10.475, 2.706, 5.123], [4.354, 9.856, 6.087], [7.609, 6.964, 9.206], [4.816, 3.351, 7.79], [7.357, 6.343, 5.258], [11.191, 2.572, 7.724], [8.821, 1.972, 6.918], [0.961, 3.437, 3.681], [3.846, 7.14, 6.064], [5.583, 8.132, 7.659], [1.672, 5.787, 2.85], [6.886, 3.883, 9.602], [1.293, 7.126, 6.644], [1.223, 2.422, 10.007], [11.138, 10.581, 11.32], [4.822, 1.796, 9.79], [7.122, 8.861, 4.705], [8.114, 8.24, 7.077], [7.736, 8.308, 11.428], [2.313, 5.046, 5.332], [11.296, 5.606, 4.76], [9.058, 5.606, 3.426], [6.966, 2.442, 5.084], [7.018, 7.108, 2.782], [4.009, 0.72, 7.458], [6.691, 4.486, 3.389], [5.125, 0.203, 2.21], [7.395, 9.957, 2.352], [9.661, 6.579, 10.893], [0.681, 5.914, 10.254], [6.086, 10.36, 0.127], [2.744, 1.08, 2.938], [7.159, 4.087, 7.118], [3.715, 4.257, 10.148], [5.224, 9.054, 2.54], [10.272, 4.187, 10.022], [9.58, 7.667, 4.984]], "Si": [[0.775, 11.163, 6.898], [2.613, 6.16, 6.455], [4.214, 8.49, 6.924], [9.914, 0.143, 11.089], [7.048, 8.208, 8.309], [7.059, 4.085, 11.213], [1.897, 1.686, 11.294], [3.659, 5.585, 9.237], [0.167, 1.658, 9.041], [6.04, 4.352, 8.289], [6.714, 8.664, 3.138], [10.344, 1.872, 6.483], [8.845, 2.332, 1.603], [7.336, 2.505, 6.646], [1.554, 7.411, 10.517], [10.242, 6.579, 3.962], [1.316, 0.633, 2.344], [6.573, 2.877, 3.574], [4.413, 2.981, 10.861], [1.354, 8.396, 7.71], [4.99, 1.771, 8.174], [10.788, 5.336, 10.974], [1.282, 10.351, 0.089], [7.479, 5.837, 3.694], [5.894, 10.353, 1.735], [1.222, 4.952, 4.143], [7.369, 9.758, 10.78], [8.083, 6.861, 10.787], [8.041, 7.811, 5.536], [11.113, 2.488, 3.643], [4.299, 1.081, 3.292], [0.589, 6.392, 1.79], [3.717, 11.351, 6.09]]}}, "run_times": ["melt and quench on the learned potential PET-MAD-S 1.6 (with VASP's single points, to correct its pressure), 6 runs (100 to 101 atoms): 7,612 to 9,071 s each on 4 vCPUs (AMD EPYC).", "r²SCAN+rVV10 relaxation in VASP, 6 runs (100 to 101 atoms): 300 to 1,019 s each on 16 vCPUs (AMD EPYC, Intel Xeon).", "r²SCAN response to a field in VASP, 4 runs (100 to 101 atoms): 757 to 1,779 s each on 16 vCPUs (AMD EPYC, Intel Xeon).", "r²SCAN response to a field in VASP (again, by damped steps, as the Born charges had missed their sum rule), 3 runs (100 atoms): 963 to 2,771 s each on 16 vCPUs (AMD EPYC, Intel Xeon).", "r²SCAN+rVV10 force constants in VASP, 4 runs (100 to 101 atoms): 391 to 800 s each on 16 vCPUs (AMD EPYC, Intel Xeon).", "r²SCAN+rVV10 elastic constants in VASP, 6 runs (100 to 101 atoms): 617 to 1,692 s each on 16 vCPUs (AMD EPYC, Intel Xeon).", "HSE06 levels in VASP, 4 runs (100 to 101 atoms): 147 to 265 s each on 16 vCPUs (AMD EPYC).", "r²SCAN optical spectrum in VASP, 4 runs (100 to 101 atoms): 500 to 1,384 s each on 16 vCPUs (AMD EPYC, Intel Xeon)."]}